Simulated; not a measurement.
{"formula": "SrSbO2Te", "space_group": "Cmcm", "property": "magnetic ground state among collinear orders", "method": {"name": "r²SCAN", "program": "dft", "known_error": "On insulators without a U in our tests, it told rightly whether a magnet has a net moment or is an antiferromagnet in 124 of 135, missed measured ordered moments by 0.4 μB on average, and gave an order to 9 of 22 that really have none. Its competing phases and elements may have used any of our builds. Put on one zero, their energies agreed within 0.13 meV per atom in nine of ten, but about one magnetic run in fifty ended in another state."}, "notes": ["The moments are spins alone, and a site's is that within a sphere whose radius is about 0.4 of its atom's shortest bond.", "The values with spin–orbit coupling rest on a further run, with no atom moved and the spins started along c. All the others leave it out.", "Where the moments lie on non-metals, the gap in r²SCAN can be far narrower than a hybrid functional's.", "With spin–orbit coupling a gap in r²SCAN is usually too narrow, so it needn't be nearer the real one than the gap without."], "caution": "Some of these results are doubtful; see the notes after them.", "values": {"magnetic_order": "antiferromagnetic", "kind_of_order_is_decided_in_this_method": true, "net_moment_μB_per_formula_unit": 0.0, "site_moments_μB": {"Te": [0.39, -0.39]}, "with_spin_orbit": {"sizes_of_spin_moments_μB": {"Te": 0.0}}, "without_it_on_the_same_k_points": {"sizes_of_spin_moments_μB": {"Te": 0.39}}, "list_of_orders": [{"order": "the ground state's order (spins opposed in half of the Te–Te pairs at 3.87 Å, all at 5.39 Å and half at 8.02 Å)", "energy_meV_per_magnetic_atom": -19.8}, {"order": "spins opposed in half of the Te–Te pairs at 3.87 Å, none at 5.39 Å and all at 8.02 Å (0.3 μB on Te)", "energy_meV_per_magnetic_atom": -6.6}, {"order": "spins opposed in half of the Te–Te pairs at 3.87 Å, none at 5.39 Å and none at 8.02 Å (0.3 μB on Te)", "energy_meV_per_magnetic_atom": -6.6}, {"order": "spins opposed in none of the Te–Te pairs at 3.87 Å, none at 5.39 Å and all at 8.02 Å (0.2 μB on Te)", "energy_meV_per_magnetic_atom": -5.2}, {"order": "no moments", "energy_meV_per_magnetic_atom": 0}]}, "structure": {"cell": {"a": 5.575, "b": 15.137, "c": 5.409}, "sites": [["Sr", "4c", 0, 0.0962, 0.25], ["Sb", "4c", 0, 0.4367, 0.25], ["O", "8e", 0.2727, 0, 0], ["Te", "4c", 0, 0.7508, 0.25]], "relaxed_in": "r²SCAN", "starting_structure": "a calculated one from the Alexandria database"}, "ground_state": {"method": "r²SCAN", "program": "dft", "energy_above_hull_meV_per_atom": 86}, "notes_on_the_results": {"notes": ["By their coarse meshes of k-points, the list's energies can be several meV off.", "Spins are opposed in half of the Te–Te pairs at 3.88 Å and in all at 5.41 Å. The spins form (001) layers 2.7 Å apart, two up and two down.", "This is the lowest state found from 11 collinear starts. The list's distances and energies, per Te, are from rougher runs with fewer k-points, on the structure relaxed from parallel spins. With the two compared states relaxed and with the full k-points, this state lies 6.2 meV per Te below the state without moments. The list leaves out further states, from −4.9 up.", "In its magnetic order, a distortion strains the crystal by up to 0.2% and shifts atoms by up to 0.08 Å, which is averaged out in the structure that is given.", "The moments vanish in a run with spin–orbit coupling, so the magnetic order that is given may exist only without it."]}}